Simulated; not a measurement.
{"formula": "CsRb2SrBr5", "space_group": "Immm", "property": "effective masses", "method": {"name": "r²SCAN+rVV10 without spin–orbit coupling or phonons, as the bare bands' conductivity masses, averaged over each edge's carriers at 300 K", "program": "The DFT code and BoltzTraP2 26.3.1", "known_error": "In our tests against HSE06 with spin–orbit coupling, r²SCAN's mean masses were 8% off for the electrons of 12 semiconductors and 13% off for the holes of nine, which were mostly too light."}, "notes": ["A carrier's mass is the harmonic mean over directions.", "The distance to the next band is the least at one k-point, among the states within 0.1 eV of the edge.", "Values are capped at 50 mₑ. A heavier mass is only rough, and the interpolation's noise can make it far too light.", "Coordinates of k are in the reciprocal axes of the conventional cell.", "The remaining notes are on the crystal's structure and ground state.", "The gap of a halide in r²SCAN+rVV10 is typically 25 to 35% too narrow, by our tests."], "structure": {"cell": {"a": 5.723, "b": 8.068, "c": 16.555}, "sites": [["Cs", "2a", 0, 0, 0], ["Rb", "4j", 0.5, 0, 0.295], ["Sr", "2c", 0.5, 0.5, 0], ["Br", "2d", 0.5, 0, 0.5], ["Br", "8l", 0, 0.2531, 0.3673]], "relaxed_in": "r²SCAN+rVV10", "starting_structure": "a calculated one from the Alexandria database"}, "values": {"electron_mass_mₑ": 0.42, "electron_masses_by_direction_mₑ": {"along a": 0.4, "along c": 0.41, "along b": 0.44}, "electron_density_of_states_mass_mₑ": 0.41, "effective_density_of_conduction_states_at_300_K_per_cm3": 6.6e+18, "conduction_bottom_at": "Γ", "distance_to_the_next_conduction_band_eV": 1.14, "hole_mass_mₑ": 2.0, "hole_masses_by_direction_mₑ": {"along b": 0.67, "along c": "over 50", "along a": "over 50"}, "hole_density_of_states_mass_mₑ": 9.0, "effective_density_of_valence_states_at_300_K_per_cm3": 6.7e+20, "valence_top_at": "zone-boundary point k = (0, 0, 1)", "distance_to_the_next_valence_band_eV": 0.0}, "ground_state": {"method": "r²SCAN+rVV10", "program": "dft", "energy_above_hull_meV_per_atom": 60, "magnetic_order": "none"}, "notes_on_the_results": {"notes": ["The valence band comes within 0.02 eV of its top at Γ too.", "Holes, whose edge lies at the zone-boundary point k = (0, 0, 1): 0.67 mₑ along b, 69 along c and 74 along a, with a harmonic mean of 1.97. Their band comes within 0.02 eV of that edge at Γ, where the gap counts as direct. Their density-of-states mass, with all bands and valleys, is 8.97 mₑ. At the edge's own wavevector, the next band lies 0.02 eV lower. Among the states within 0.1 eV of the edge, that vertical distance falls to zero."]}, "run_times": {"this_property": ["r²SCAN+rVV10 single point with band energies, 3 runs (9 atoms, 24 k-points): from 4 s (bands at 1 k-point) to 9 s (bands at 27 k-points) on 4 vCPUs (AMD EPYC), summing to 22 s.", "r²SCAN+rVV10 single point with band energies, 4 runs (9 atoms, 24 k-points): from 8 s (bands at 248 k-points) to 25 s (bands at 320 k-points) on 16 vCPUs, summing to 64 s.", "BoltzTraP2, band interpolation and Boltzmann transport (9 atoms, 4 bands, 463 irreducible k-points): 12 s on 4 vCPUs (AMD EPYC).", "Together these used 19 vCPU-minutes."]}}